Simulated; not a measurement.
{"formula": "K4GeSe4", "space_group": "P-43n", "property": "point defect", "of": {"defect": "N on Se's site", "site": ["Se", "8e", 0.3969, 0.3969, 0.3969]}, "method": {"name": "r²SCAN+rVV10 supercell at one k-point, searched from several starting structures in PBEsol, corrected for its size, and set against HSE06's band edges", "program": "VASP 6.6.1, with our DFT code for the band edges and the permittivity, and pydefect 0.10.1 for the correction", "known_error": "Twenty-four acceptors' levels were 0.26 eV from measured ones on average, and mostly too deep; formation energies were 0.5 eV off for Schottky and Frenkel pairs, nearly all in halides, and a like calculation of neutral oxygen vacancies was 0.8 eV off."}, "notes": ["N₂ is taken as no richer than at 1000 K and 1 bar, and all else is at 0 K.", "The remaining notes are on the crystal's structure and ground state.", "The gap in r²SCAN+rVV10 is typically 20 to 30% too narrow, by our tests."], "caution": "Some of these results are doubtful; see the notes after them.", "structure": {"cell": {"a": 13.19}, "sites": [["K", "8e", 0.1498, 0.1498, 0.1498], ["K", "24i", 0.089, 0.3507, 0.8677], ["Ge", "2a", 0, 0, 0], ["Ge", "6c", 0.25, 0.5, 0], ["Se", "8e", 0.3969, 0.3969, 0.3969], ["Se", "24i", 0.0984, 0.3472, 0.614]], "relaxed_in": "r²SCAN+rVV10", "starting_structure": "a calculated one from the Materials Project"}, "values": {"host_band_gap_eV": 3.23, "stable_charges": [1, 0, -1], "transition_levels": [{"charges": "+1/0", "above_valence_band_eV": 0.78, "below_conduction_band_eV": 2.46}, {"charges": "0/-1", "above_valence_band_eV": 1.89, "below_conduction_band_eV": 1.34}], "formation_energy_with_fermi_level_at_valence_band_top_eV": {"+2": 2.5, "+1": 2.5, "0": 3.27, "-1": 5.16}, "formation_energy_with_fermi_level_in_mid_gap_eV": 3.27, "growth_for_these_energies": {"favours_the_defect": "most", "chemical_potentials_from_elements_at_0_K_eV": {"N": -1.03, "Se": -1.2}, "in_equilibrium_with": ["N₂ gas at 1000 K and 1 bar", "solid K₃GeSe₃ from the Materials Project", "solid K₂Se from the Materials Project"]}, "unpaired_electrons": {"+1": 0, "0": 1, "-1": 0}, "capture_of_a_carrier": {"charge_before": -1, "captures": "hole", "zero_phonon_line_eV": 1.89, "relaxation_energy_eV": 0.77, "mean_phonon_energy_meV": 32, "huang_rhys_factor": 23.6, "classical_barrier_to_nonradiative_capture_eV": 0.41, "emission_peak_if_radiative_eV": 1.13, "emission_width_at_300_K_eV": 0.5}}, "ground_state": {"method": "r²SCAN+rVV10", "program": "our DFT code", "energy_above_hull_meV_per_atom": 0, "magnetic_order": "none"}, "notes_on_the_results": {"notes": ["Charges from +3 to −1 were calculated, in a supercell of 72 atoms whose images lie 13.2 Å apart. There, at one mean-value k-point, away from Γ, VASP relaxed 18 defect structures with PBEsol, and then, with r²SCAN+rVV10, the best at each charge that the defect held. A relaxation stops, often at its first step in the second functional, once it is predicted to gain under 4 meV more in the first or 8 meV in the second, and that gain is counted. One that runs out of steps may have up to 50 meV left. The size correction (after Kumagai and Oba) uses a static permittivity of 6.6. Of two sites it is on the one that is lowest at a charge of −1, by 0.02 eV in PBEsol. Its other charges were started only there, and on another site its levels may differ.", "Aligned by the mean electrostatic potential, HSE06's valence-band top lies 0.35 eV below r²SCAN+rVV10's, and its conduction-band bottom 0.26 eV above r²SCAN+rVV10's, whose gap is 2.62 eV with the supercell's settings. Unless it is said below, a deep level stays put while those edges move, so its depth changes by that edge's shift.", "At a charge of −1, it has 1 Ge at 1.76 Å and 3 K at 2.78 Å, where Se had 1 Ge at 2.36 Å and 3 K at 3.29 Å. At a charge of 0, with one unpaired electron and 81% of the atoms' spin on one N, it has 1 Ge at 1.83 Å and 3 K at 2.94 to 3.10 Å, where Se had 1 Ge at 2.36 Å and 3 K at 3.29 Å, and lies 0.3 Å off the site. At a charge of +1, it has 1 Ge at 1.83 Å, 1 Se at 2.03 Å and 1 K at 2.98 Å, where Se had 1 Ge at 2.36 Å and 3 K at 3.29 Å (of which 2 K are now 4.61 to 4.80 Å away), and lies 1.7 Å off the site.", "At a charge of −1 the defect can capture a hole from the valence-band top, which frees 1.89 eV. The atoms then move, by 3.7 amu^½ Å in mass-weighted distance, and give 0.77 eV to phonons, so the emission peaks at 1.13 eV. Of that relaxation, 0.18 eV is the correction for the cell's size, mostly for the ions' polarisation beyond it. The motion and its forces are only those within the cell. By the forces that set off that motion, the phonons' mean energy is 32 meV, and so the Huang–Rhys factor is 24. That makes the band 0.37 eV wide at half its height in the cold, and 0.50 eV at 300 K. The two states' parabolas cross 0.41 eV up, which is the classical barrier to capture without light. Any error in HSE06's gap passes into these energies. Stiff modes rule the phonons' mean energy, so the Huang–Rhys factor is a lower bound. The hole is taken from its band's edge, though by this method it first traps itself in this crystal, by 0.50 eV, which would lower the zero-phonon line by as much. In our tests in GaN, this method's emission peaks were 0.15 to 0.9 eV too low.", "With the Fermi level at the valence-band top, the formation energy is 3.69 eV at a charge of +3. By these runs that charge is never stable, and in a larger cell the defect may not keep it.", "Only the nearest neighbours are listed, so longer bonds may be left out. HSE06 often makes so wide a gap too narrow, by a few tenths of an eV or, in the widest, by over 2 eV, so levels may lie further from one edge or both than is given, and one just inside the true gap may be missed. The edges' error also passes into the formation energies of charged states, and of those with a shallow or localised carrier."]}, "run_times": {"this_property": ["Our DFT code, r²SCAN single point (72 atoms, 4 k-points): 59 s on 4 vCPUs (Intel Xeon).", "Our DFT code, r²SCAN single point (72 atoms, 3×3×3 k-mesh): 55 s on 16 vCPUs (Intel Xeon).", "Our DFT code, r²SCAN single point with band energies, 4 runs (72 atoms): from 40 s (4 k-points, bands at 7 k-points) to 63 s (4 k-points, bands at 6 k-points) on 16 vCPUs (Intel Xeon), summing to 3.5 min.", "Our DFT code, HSE06 single point with band energies (72 atoms, 4 k-points, bands at 1 k-point): 46 min on 32 vCPUs (Intel Xeon).", "Our DFT code, r²SCAN DFPT Γ-point phonons, permittivity and Born charges with their ground state (72 atoms, 2×2×2 k-mesh, 4×4×4 k-mesh for the field's response in a reduced basis): 2.3 h on 32 vCPUs (Intel Xeon).", "pydefect, finite-size charge corrections, 20 runs: 2 to 4 s each on 4 vCPUs, summing to 61 s.", "Its runs, timed or not, include those on the perfect crystal, and any on an element, but not those behind its hull of competing phases."]}}